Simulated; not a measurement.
{"formula": "La3Bi2Se", "space_group": "Immm", "property": "optical response and colour of a metal", "method": {"name": "r²SCAN+rVV10", "program": "dft", "known_error": "In our tests on 21 metals, its reflectance near 633 nm missed the measured one by 4 percentage points in the median, but by 19 to 28 in copper, TiN and AuAl₂, and in an earlier test by 38 in VN."}, "notes": ["The spectrum is that of independent particles, without local fields or spin–orbit coupling. The free electrons' damping isn't calculated, but taken as 0.1 eV. The transitions between bands are smeared by 0.1 eV, and their lifetimes, which would smooth peaks and dips, are left out.", "A reflectance is a flat surface's at normal incidence, and the colour is that of its mirror reflection in daylight. They and ε are means over polarisations. The film is free-standing and has that mean ε, and the sunlight is AM1.5G. The sphere is far smaller than the wavelength, and a value for a range is a mean over photon energy.", "r²SCAN+rVV10 misplaces the f levels of La, so the transitions from or to them are unreliable.", "The lowest plasmon is taken as the first energy at which ε₁ rises through zero with an ε₂ under 2, or under 5 if that zero is sharp. The strongest peak of energy loss can lie far higher."], "values": {"unscreened_plasma_energy_of_free_electrons_eV": 3.24, "least_unscreened_plasma_energy_over_polarisations_eV": 3.11, "polarisation_of_plasmon_and_onset": "none, as they are those of the mean ε", "lowest_plasmon_eV": 0.97, "interband_onset_eV": null, "width_of_clear_window_above_plasmon_eV": 0.21, "reflectance_percent": {"450 nm": 36, "550 nm": 34, "633 nm": 34, "650 nm": 34}, "permittivity_at_633_nm": {"ε1": 9.5, "ε2": 8.3}, "interband_ε2": {"0.5 eV": 4.4, "0.75 eV": 1.1, "1 eV": 0.63, "1.25 eV": 1.5, "1.5 eV": 4.7, "2 eV": 8.3, "3 eV": 10, "5 eV": 8.5}, "colour_CIELAB": {"L*": 65, "a*": 1, "b*": -2, "C*": 3}, "sunlight_absorbed_by_an_opaque_piece_percent": 64, "daylight_through_a_10_nm_film_percent": 43, "width_of_hyperbolic_range_eV": 0.0, "absorption_of_a_small_sphere_in_water_um2_per_um3": {"400 to 700 nm": 11, "700 to 1350 nm": 5.0}, "mean_interband_ε2_from_800_to_2500_nm": 1.9}, "structure": {"cell": {"a": 4.563, "b": 6.47, "c": 13.658}, "sites": [["La", "2a", 0, 0, 0], ["La", "4i", 0, 0, 0.3415], ["Bi", "4j", 0.5, 0, 0.1696], ["Se", "2d", 0.5, 0, 0.5]], "relaxed_in": "r²SCAN+rVV10", "starting_structure": "a guess, made by putting other elements into a known structure and scaling its cell"}, "ground_state": {"method": "r²SCAN+rVV10", "program": "dft", "energy_above_hull_meV_per_atom": 19, "magnetic_order": "none"}, "notes_on_the_results": {"notes": ["The free electrons' plasma energy is 3.24 eV (3.3 along a, 3.3 along b and 3.1 along c). With the transitions between bands, the lowest plasmon lies at 0.97 eV, where the mean ε₁ rises through zero and ε₂, with the free electrons' part, is 1.8. By axis, the lowest plasmons are: 0.98 eV along a, 0.95 eV along b and 0.98 eV along c.", "Up to 8 eV, the mean ε₂ of the transitions between bands has local peaks of 11 at 3.3 eV and 10 at 5.3 eV. It is already over 1 at 0.3 eV, the lowest energy that is looked at, so no onset is given. But it falls under 1 higher up. Counting only energies below 5 eV, it stays there longest from 0.80 eV, and that stretch ends at 1.19 eV. It stays under 1 from the plasmon up to 1.19 eV, which is a clear window of 0.21 eV.", "Between 0.5 and 5 eV, a small sphere of it in water absorbs with its most prominent peak at 0.88 eV, where its cross-section for each volume is 39 μm² per μm³ and ε is −3.7 + 1.9i for the polarisation that absorbs most. The sphere's plasmon needs ε₁ near −3.5 and a small ε₂.", "From 5.29 eV to 5.56 eV, ε₁ is negative for one polarisation and positive for another. But to count as hyperbolic it has to be larger in size than ε₂ in both, and no such range is 0.05 eV wide. Within that stretch it comes nearest at 5.36 eV, where ε is 0.35 + 9.4i along a, −0.91 + 10i along b and 0.86 + 10i along c."]}, "run_times": {"this_property": ["r²SCAN+rVV10 single point with independent-particle optics (6 atoms, 320 k-points, 160-point k-mesh for the optics, 133 bands, k·p interpolation between the k-points): 77 s on 4 vCPUs (AMD EPYC)."]}}